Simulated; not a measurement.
{"formula": "PbAm2O2", "space_group": "I4/mmm", "property": "electric field gradients and quadrupole couplings", "method": {"name": "r²SCAN", "program": "dft", "known_error": "In our tests on 74 crystals, none a known magnet or with a U, 83 quadrupole couplings lay typically 10% from the measured ones, but small ones can be far off, and in four salts with nearly degenerate d orbitals Fe's Mössbauer splittings were mostly 1.6 to 3 times too large."}, "notes": ["The gradients are for atoms at rest. Vzz is the tensor's principal value of largest size. A coupling is the size of eQVzz/h, for the isotope's tabulated quadrupole moment Q (Stone, IAEA, INDC(NDS)-0833, 2021).", "Spin–orbit coupling is left out, which can move the gradients at and beside Pb and Am. In our tests it moved some heavy elements' by next to nothing, and Bi's in Bi₂Se₃ by over half.", "We haven't compared a gradient at Pb with measurement, so the known error doesn't cover it.", "The gradients are those of the magnetic state, whose order, uneven filling of the orbitals or slight distortion can give a site a gradient or an asymmetry that the structure's symmetry forbids. Where it makes a site's atoms differ, the largest is given. An NQR line leaves out the hyperfine field of that order, which would split it.", "The remaining notes are on the crystal's structure and ground state.", "Nearly all the compounds of Am from which the hull is built are copies of like elements' compounds, so a missing competing phase is likelier than usual.", "A partly filled 5f shell has several states in r²SCAN, and a calculation can end in one that is up to 0.1 eV per atom above the lowest, with another gap and another ranking of the magnetic orders. In our tests, r²SCAN's volumes for metals with moments on americium ran from 4 to 15% too large. In our tests against measurement, r²SCAN bound trivalent americium too weakly, by about 0.8 eV for each Am atom, and tetravalent by 0.4. So it can make americium divalent where it really isn't.", "The ground state's moments on americium are the spins alone, without the orbital moments that spin–orbit coupling brings. In trivalent americium, the usual kind, the orbital moment cancels the spin, so americium may really have no moment.", "DFT can miss strong correlation in the 5f bands of americium, so the real states at the Fermi level may be quite different.", "Without a U, r²SCAN can turn an insulating oxide or halide with moments into a metal.", "r²SCAN can give a metal moments that are too large, or that the real one lacks, and can choose the wrong order."], "caution": "Some of these results are doubtful; see the notes after them.", "values": {"sites": {"Pb": {"Vzz_1e21_V_per_m2": -49.4, "asymmetry": 0.0}, "Am": {"Vzz_1e21_V_per_m2": null}, "O": {"Vzz_1e21_V_per_m2": -0.4, "asymmetry": 0.0, "Vzz_axis": "along c", "isotope": "17O", "quadrupole_coupling_size_MHz": 0.249, "highest_NQR_line_MHz": 0.075}}}, "structure": {"cell": {"a": 3.916, "c": 14.128}, "sites": [["Pb", "2a", 0, 0, 0], ["Am", "4e", 0, 0, 0.3348], ["O", "4d", 0, 0.5, 0.25]], "relaxed_in": "r²SCAN", "starting_structure": "a guess, made by putting other elements into another crystal's structure, with its cell estimated from like compounds, by learned potentials and a fit to DFT's volumes"}, "ground_state": {"method": "r²SCAN", "program": "dft", "energy_above_hull_meV_per_atom": 11, "magnetic_order": "ferromagnetic"}, "notes_on_the_results": {"notes": ["In 10²¹ V/m², Vzz comes out as +20.7 (asymmetry 0.00) at Am. That isn't given as a value, since the f shell may be partly filled, and this calculation can't be relied on for which of its orbitals are filled.", "By Löwdin's projections, O's p orbital along the axis of Vzz holds 1.63 electrons, and the two across it 1.60 each on average. These counts move charge from anions to cations, so they compare only between sites with like neighbours, and to about 0.03 electron. In our tests an imbalance of under 0.2 electron followed the gradient poorly.", "At Pb, a coarser mesh of k-points may change the gradient by up to a quarter, or by 0.04 × 10²¹ V/m² where it is small.", "The remaining notes are on the crystal's structure and ground state.", "Spin–orbit coupling takes the ground state's density of states at the Fermi level from 0.77 to 1.27 per eV per atom. So large a change may come from a sharp peak, and is then unreliable."]}, "run_times": {"this_property": ["r²SCAN single point with electric field gradients (5 atoms, 3,888 k-points, spin-polarised): 61 s on 16 vCPUs (Intel Xeon).", "r²SCAN single point with electric field gradients (5 atoms, 1,728 k-points, spin-polarised): 1.8 min on 4 vCPUs (Intel Xeon).", "r²SCAN single point (5 atoms, 800 k-points, spin-polarised): 1.7 min on 4 vCPUs (Intel Xeon).", "Together these used 30 vCPU-minutes."]}}